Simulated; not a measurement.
{"formula": "ScHf2Zr", "space_group": "R3m", "property": "relaxed structure and formation energy", "method": {"name": "r²SCAN", "program": "dft", "known_error": "On alloys and other crystals with few anions or none in our tests, it missed measured formation enthalpies by 0.05 eV per atom and volumes by 1.5% on average. Its competing phases and elements may have used any of our builds. Put on one zero, their energies agreed within 0.13 meV per atom in nine of ten, but about one magnetic run in fifty ended in another state."}, "notes": ["A learned potential took the relaxation's first steps, and DFT finished it. No distortion of lower symmetry was looked for, except any that an order of spins or orbitals brings, so the crystal may be unstable against one.", "The values with spin–orbit coupling rest on a further run, with no atom moved. All the others leave it out.", "The hull is built from a list of measured and predicted phases of these elements, in the same method. Most of those were relaxed by a learned potential and then loosely by DFT, which in a few left the potential's cell as it was.", "In our tests the cohesive energies of 22 transition metals missed by 0.4 eV per atom on average, and a compound carries its elements' errors in proportion.", "The states at the Fermi level are averaged over about 0.1 eV.", "A label such as Hf1 counts that element's sites, in the structure's order.", "The formation energy is relative to hcp Sc (ferromagnetic in r²SCAN, unlike the real metal; the moments lower that metal by about 40 meV per Sc atom), hcp Hf and ω-Zr (lower in r²SCAN than its usual form).", "Our list of phases has no other structure of this formula, so none was compared."], "structure": {"cell": {"a": 3.222, "c": 30.883}, "sites": [["Sc", "3a", 0, 0, 0], ["Hf", "3a", 0, 0, 0.2491], ["Hf", "3a", 0, 0, 0.4179], ["Zr", "3a", 0, 0, 0.8339]], "relaxed_in": "r²SCAN", "before_relaxation": {"source": "a calculated one from the Alexandria database", "space_group": "R3m", "cell": {"a": 3.213, "c": 30.842}, "sites": [["Sc", "3a", 0, 0, 0], ["Hf", "3a", 0, 0, 0.2491], ["Hf", "3a", 0, 0, 0.4174], ["Zr", "3a", 0, 0, 0.8335]]}}, "values": {"formation_energy_eV_per_atom": 0.06, "energy_above_hull_meV_per_atom": 74, "cohesive_energy_eV_per_atom": 5.55, "band_gap_eV": 0.0, "states_at_fermi_level_per_eV_per_atom": 1.31, "unenhanced_sommerfeld_coefficient_mJ_per_K2_per_mol_of_atoms": 3.1, "density_g_per_cm3": 8.85, "volume_Å3_per_atom": 23.13, "magnetic_order": "none", "formation_energy_with_spin_orbit_eV_per_atom": 0.055, "band_gap_with_spin_orbit_eV": 0.0, "states_at_fermi_level_with_spin_orbit_per_eV_per_atom": 1.27, "dimensions_of_bonding": 3, "is_polar": true, "nearest_neighbours_Å": {"Hf–Zr": 3.14, "Sc–Hf": 3.2}, "neighbours": {"Sc": "6 Hf (3 at 3.20 and 3 at 3.21 Å) and 6 Sc at 3.22 Å [anticuboctahedron]", "Hf1": "3 Zr at 3.14 Å, 3 Sc at 3.20 Å and 6 Hf at 3.22 Å [anticuboctahedron]", "Hf2": "3 Zr at 3.16 Å, 3 Sc at 3.21 Å and 6 Hf at 3.22 Å [cuboctahedron]", "Zr": "6 Hf (3 at 3.14 and 3 at 3.16 Å) and 6 Zr at 3.22 Å [cuboctahedron]"}, "lowest_mixture_of_other_formulas": [{"formula": "ScHf5", "space_group": "P-62m", "share_of_atoms": 0.45, "formation_energy_eV_per_atom": -0.006, "structure_is_from": "the Materials Project"}, {"formula": "HfZr2", "space_group": "P6/mmm", "share_of_atoms": 0.375, "formation_energy_eV_per_atom": -0.03, "structure_is_from": "OQMD"}, {"formula": "Sc", "share_of_atoms": 0.175}], "energy_above_that_mixture_meV_per_atom": 74}, "notes_on_the_results": {"notes": ["No lower state came from starting with parallel or opposed spins."]}, "run_times": {"relaxation_and_ground_state": ["The learned potential PET-MAD, first guess at the structure, which DFT may not use (4 atoms): 8 s on 4 vCPUs (AMD EPYC).", "r²SCAN single point, 14 runs: from 8 s (4 atoms, 512 k-points, light settings) to 38 s (8 atoms, 256 k-points, spin-polarised, light settings) on 4 vCPUs (Intel Xeon), summing to 6.2 min.", "r²SCAN single point, 2 runs (8 atoms, spin-polarised, light settings): 10 s (216 k-points) and 30 s (256 k-points) on 16 vCPUs.", "r²SCAN relaxation (4 atoms, 432 k-points, 6 steps): 24 s on 4 vCPUs (Intel Xeon).", "r²SCAN relaxation (4 atoms, 2,646 k-points, 4 steps): 15 s on 16 vCPUs (Intel Xeon).", "r²SCAN single point with band energies (4 atoms, 432 k-points, bands at 276 k-points): 36 s on 4 vCPUs (Intel Xeon).", "r²SCAN single point with density of states (4 atoms, 1,568 k-points): 38 s on 4 vCPUs (Intel Xeon).", "r²SCAN+SOC single point with density of states (4 atoms, 1,568 k-points): 32 s on 16 vCPUs (Intel Xeon).", "Together these used 55 vCPU-minutes."]}}